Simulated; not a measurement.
{"formula": "SrLa2Y", "space_group": "R-3m", "property": "plasma frequency and Fermi velocity", "method": {"name": "r²SCAN", "program": "The DFT code and BoltzTraP2 26.3.1", "known_error": "In our tests on 28 metals, its plasma frequencies missed the measured ones by 13% in the median and were mostly too high, most of all in the magnets Fe and FeSn, at 1.7 and 2.6 times the measured."}, "notes": ["BoltzTraP2 interpolated the bands from 522 irreducible k-points. The sums over the Fermi surface are at 300 K, without spin–orbit coupling. The plasma frequency is Drude's, unscreened. All electrons are taken to have one mean free path λ, which isn't calculated. Correlations that make electrons heavier are left out.", "These are the figures of the magnetic order that is given, and can change much with that order."], "values": {"plasma_frequency_eV": 2.22, "rms_fermi_velocity_1e5_m_per_s": 2.64, "resistivity_times_mean_free_path_1e-16_ohm_m2": 29.1, "lowest_plasma_frequency_eV": 2.15, "highest_plasma_frequency_eV": 2.34, "resistivity_times_mean_free_path_along_best_axis_1e-16_ohm_m2": 28.9, "resistivity_times_mean_free_path_along_worst_axis_1e-16_ohm_m2": 29.4}, "structure": {"cell": {"a": 3.837, "c": 38.516}, "sites": [["Sr", "3a", 0, 0, 0], ["La", "6c", 0, 0, 0.2428], ["Y", "3b", 0, 0, 0.5]], "relaxed_in": "r²SCAN", "starting_structure": "a calculated one from the Alexandria database"}, "ground_state": {"method": "r²SCAN", "program": "dft", "energy_above_hull_meV_per_atom": null, "magnetic_order": "antiferromagnetic"}, "notes_on_the_results": {"notes": ["The plasma frequency is 2.15 eV in the ab plane and 2.34 along c, with a root mean square of 2.22. On their own k-mesh, these sums have 1.11 states per eV and atom at the Fermi level.", "The resistivity times λ is 28.9 × 10⁻¹⁶ Ω m² in the ab plane and 29.4 along c, with a harmonic mean of 29.1.", "The remaining notes are on the crystal's structure and ground state.", "Each spin is spread over several atoms or lies between them. The spin density's absolute value adds up to 2.58 μB per formula unit, and the moments within atomic spheres, without their signs, to 0.17. The state that counts as parallel spins has a net moment of 0.64 μB per formula unit, though part of that state's own spin density is opposed, so that its absolute value adds up to 1.76. DFT often gives a metal weak moments that the real one lacks, so this one's may not be real."]}, "run_times": {"this_property": ["r²SCAN single point with band energies, 6 runs (8 atoms, 784 k-points, spin-polarised): from 4.6 min (bands at 33 k-points) to 13 min (bands at 320 k-points) on 4 vCPUs (Intel Xeon), summing to 46 min.", "r²SCAN single point with band energies (8 atoms, 784 k-points, bands at 522 k-points, spin-polarised): 1.9 min on 16 vCPUs (Intel Xeon).", "BoltzTraP2, band interpolation and Boltzmann transport, 4 runs (8 atoms, 20 bands): from 6 s (169 irreducible k-points) to 10 s (522 irreducible k-points) on 4 vCPUs (AMD EPYC), summing to 34 s.", "Together these used 3.6 vCPU-hours."]}}